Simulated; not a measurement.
{"film": "amorphous In–Ga–Zn oxide (In:Ga:Zn = 1:3:2)", "defect": "an oxygen vacancy", "method": "Plane-wave PAW DFT in VASP 6.6.1, with the potentials In_d, Ga_d_GW, Zn, O and H, at 450 eV, in a periodic amorphous cell of about 72 metal atoms, made self-consistent at the one k-point (¼, ¼, ¼). Each run begins with a rough one in PBEsol, which in a charged cell gives a BRMIX warning, as it starts from neutral atoms. Every run is a single point at a structure that r²SCAN relaxed in our DFT code, in a cell that a learned potential had quenched. A defect's structure is a minimum from a search about one site. It needn't be the lowest there, nor its charge the stable one. The cell has one defect for about 100 O, and a uniform background cancels any charge. Its O are matched to the perfect film's by the least movement, which also names any vacant site, and a distance from the defect is from the nearest of that site and its H. r²SCAN and LAK are meta-GGAs, and HSE06 is a screened hybrid. A shift is a core electron's binding energy, as XPS sees it, less its element's mean in the perfect cell. An initial-state shift has no hole, and is that of the depth of r²SCAN's 1s level, for the metals too. A shift with the hole comes from the cost in total energy of taking an electron from one atom's O 1s, In 3d, Ga 2p or Zn 2p shell and out of the cell, while the valence electrons relax, without spin, and the atoms and the other core electrons are held. That cost less the 1s level's depth is set against its mean over eight O, or two atoms of that metal, drawn at random from the perfect cell, and the difference is added to the initial-state shift. A defect's cell is aligned with the perfect one on the levels of the half of the atoms that lie furthest from the defect. The atoms described are any hydroxyl's O, the nearest metal to any H on metal and, where electrons are trapped, the nearby metal or pair of metals whose spheres gain most s electrons in r²SCAN. Beside an H, those must also match the metals that hold the electrons in our DFT code. If that leaves no O or no metal, the most changed one is added, which is that within 4 Å whose 1s level the defect moves most, up or down. In, Ga and Zn count as bonded to O within 2.65, 2.35 and 2.5 Å, and to H within 2.45, 2.2 and 2.25, and H to O within 1.3.", "film's_making": "The film is modelled by 8 cubic, periodic and stoichiometric cells of 168 atoms, with no surface and no hydrogen of their own. A learned potential cooled each from a melt, at 10 K/ps from 1,900 to 700 K, at no pressure. r²SCAN relaxed the cells to zero pressure, though a cube keeps a shear stress of about 1 GPa, and aged them: it put a vacancy (neutral, and +2) or a proton at each O, or a hydride beside each metal atom, relaxed, undid that and relaxed again, and kept any form that was over 0.04 eV lower with no O–O or metal–metal bond. A wider search can still find lower ones. A sputtered or ALD film isn't made so, and its structure may differ.", "known_errors": "An initial-state shift can have the wrong sign beside a defect: in our first 450 or so defects, r²SCAN's hole added 0.4 to 1.0 eV at a hydroxyl, and took 0.3 to 1.0 eV from a metal with trapped electrons, 0.2 ± 0.1 from a hydride's metal and 0.1 ± 0.2 from an O beside a vacancy. Beside a charged defect that was alone, with no free carriers, the shifts would be roughly 0.2 eV higher for each positive charge and lower for each negative one, which can be 100% of them, and that isn't added. The few drawn atoms leave the zero of the shifts with a hole unsure by about 0.04 eV, or 8% of a shift of 0.5 eV. In five defects' cells, a cutoff of 600 eV or four k-points moved r²SCAN's shifts by at most 0.01 eV, or 2% of their mean size. Between gases, such shifts were within about 5% of those of PySCF with all electrons, though each metal had only two or three gases. No larger cell was tried, and no second code has repeated a film.", "lab_check": "Against hydroxyls' measured O 1s shifts in eight crystalline hydroxides and oxyhydroxides, r²SCAN's were 14% (0.16 eV) off on average, mostly too small, which passes our bar of 25%. LAK's and HSE06's were 12% off. In amorphous InGaZnO₄, ZnGa₂O₄ and ZnAl₂O₄, seven separations of O 1s from a metal's line, less the same in that metal's own oxide, were 92% (0.23 eV) off in r²SCAN, which misses that bar, though the sources themselves scatter by 0.1 to 0.3 eV. The shifts of metal–metal bonds in GaSe and InSe had the right sign and were 33% too small, but are too few for a test. No shift at a vacancy or a hydride was checked.", "series": "XPS shifts: oxygen vacancies in amorphous In–Ga–Zn oxide (In:Ga:Zn = 1:3:2)", "cell": {"name": "cell 7, site 80", "atoms_with_no_defect": "In12 Ga36 Zn24 O96", "side_Å": 12.93, "film's_density_g/cm³": 5.48}, "charge": "+2", "metals_about_the_vacant_site_in_the_perfect_film": "In2Ga", "atoms_within_4_Å_of_the_defect_or_described_below,_by_their_numbers_in_this_cell,_xyz_in_Å": "the vacant site: 0.00 0.00 0.00; In 8: 0.23 -1.86 -1.12; O 136: -1.80 -1.07 1.66; O 104: 0.74 -2.46 0.89; Ga 16: -0.16 -1.58 2.28; O 123: -0.35 -0.48 -2.77; In 6: -0.36 2.89 -0.61; O 142: 1.29 2.11 -1.67; O 78: 2.14 -1.21 -1.85; O 85: -1.59 2.40 1.09; Zn 59: 1.33 0.58 -2.85; O 99: -1.71 1.94 -1.93; O 114: 0.75 -0.32 3.16; Ga 35: -2.04 0.31 -2.62; O 132: 3.11 0.99 0.79; O 105: 1.13 3.18 1.03; Zn 60: 3.47 -0.19 -0.81; O 98: -1.34 -3.15 -1.24; O 152: -3.08 -0.89 -1.74; Zn 54: -0.19 2.65 2.55; In 9: -2.87 0.55 2.70", "atoms": [{"line": "O 1s of atom 104", "is": "the most changed O within 4 Å", "neighbours_(and_how_many_O_each_metal_has)": "Ga at 1.87 Å (4 O), Ga at 1.88 Å (4 O), In at 2.16 Å (5 O)", "from_the_defect_Å": 2.72, "in_the_perfect_film": "Ga at 1.83 Å (4 O), Ga at 1.90 Å (4 O), In at 2.26 Å (6 O)", "moved_from_there_Å": 0.06, "initial-state_shift_in_r²SCAN_eV": 0.78, "of_which_the_change_from_the_perfect_film_eV": 0.78, "shift_with_the_hole_eV": {"r²SCAN": 0.72, "LAK": 0.74, "HSE06": 0.77}}, {"line": "In 3d of atom 8", "is": "the most changed metal within 4 Å", "neighbours": "O at 2.03, 2.14, 2.16, 2.23 and 2.24 Å; nearest metal Ga at 2.95 Å", "from_the_defect_Å": 2.18, "in_the_perfect_film": "O at 2.05, 2.07, 2.15, 2.26, 2.32 and 2.39 Å; nearest metal Ga at 2.98 Å", "moved_from_there_Å": 0.21, "initial-state_shift_in_r²SCAN_eV": 0.78, "of_which_the_change_from_the_perfect_film_eV": 0.86, "shift_with_the_hole_eV": {"r²SCAN": 0.63, "LAK": 0.66, "HSE06": 0.71}}], "other_atoms_within_4_Å": {"columns": "the atom (and its neighbours), its distance from the defect in Å, its initial-state shift in r²SCAN, and the change in that from the perfect film, in eV", "rows": ["O 136 (In2Ga) 2.67 -0.23 0.35", "Ga 16 (4 O) 2.78 0.12 0.48", "O 123 (InGaZn2) 2.83 0.91 0.44", "In 6 (6 O, was 5 O) 2.98 0.43 0.62", "O 142 (InGaZn) 2.98 0.09 0.14", "O 78 (InGaZn2) 3.08 0.50 0.25", "O 85 (InGaZn) 3.08 -0.33 0.13", "Zn 59 (4 O) 3.20 0.12 0.15", "O 99 (InGa2) 3.23 -0.09 -0.13", "O 114 (Ga2) 3.26 -0.46 -0.10", "Ga 35 (4 O) 3.34 0.03 0.09", "O 132 (Ga2Zn) 3.35 -0.18 0.05", "O 105 (In2GaZn) 3.53 0.04 -0.06", "Zn 60 (4 O) 3.56 -0.21 0.04", "O 98 (InGaZn) 3.64 -0.51 0.06", "O 152 (Ga2Zn) 3.65 0.11 0.06", "Zn 54 (4 O) 3.68 0.07 0.05", "In 9 (5 O) 3.98 -0.30 0.15"]}, "initial-state_shifts_in_r²SCAN_of_the_cell's_95_O": {"mean_change_from_the_perfect_film_of_the_12_within_4_Å_eV": 0.16, "greatest_eV": {"here": 0.99, "at_the_same_sites_in_the_perfect_film": 0.91}, "number_over_+0.8_eV": {"here": 3, "at_the_same_sites_in_the_perfect_film": 1}}, "rough_addition_to_the_shifts_beside_the_defect_if_it_were_alone,_with_no_background_or_free_carriers,_as_a_point_charge_in_the_film's_calculated_static_permittivity_eV": 0.46, "mean_seconds_for_one_hole_on_16_vCPUs,_with_the_last_two_starting_from_r²SCAN's_orbitals": {"the start in PBEsol": 248, "r²SCAN": 417, "LAK": 434, "HSE06": 2431}, "run_times": ["r²SCAN ground state, with core levels and field gradients, in VASP, 2 runs (167 to 168 atoms): 747 to 778 s each on 16 vCPUs (AMD EPYC, Intel Xeon).", "single points with a core hole in r²SCAN, then LAK, then HSE06, in VASP, 2 runs (167 atoms): 2,816 to 4,248 s each on 16 vCPUs (AMD EPYC, Intel Xeon).", "LAK ground state, with core levels and field gradients, in VASP (167 atoms): 828 s on 16 vCPUs (AMD EPYC).", "HSE06 ground state, with core levels and field gradients, in VASP (167 atoms): 3,444 s on 16 vCPUs (AMD EPYC)."]}